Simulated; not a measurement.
{"formula": "BaYbSi4N7", "space_group": "P6_3mc", "property": "electric field gradients and quadrupole couplings", "method": {"name": "r²SCAN", "program": "dft", "known_error": "In our tests on 74 crystals, none a known magnet or with a U, 83 quadrupole couplings lay typically 10% from the measured ones, but small ones can be far off, and in four salts with nearly degenerate d orbitals Fe's Mössbauer splittings were mostly 1.6 to 3 times too large."}, "notes": ["The gradients are for atoms at rest. Vzz is the tensor's principal value of largest size. A coupling is the size of eQVzz/h, for the isotope's tabulated quadrupole moment Q (Stone, IAEA, INDC(NDS)-0833, 2021). A site's number counts its element's sites in the structure's order.", "Spin–orbit coupling is left out, which can move the gradients at and beside Yb. In our tests it moved some heavy elements' by next to nothing, and Bi's in Bi₂Se₃ by over half.", "The gradients are those of the magnetic state, whose order, uneven filling of the orbitals or slight distortion can give a site a gradient or an asymmetry that the structure's symmetry forbids. Where it makes a site's atoms differ, the largest is given. An NQR line leaves out the hyperfine field of that order, which would split it.", "The remaining notes are on the crystal's structure and ground state.", "r²SCAN binds trivalent Yb too weakly, by about 0.6 eV for each Yb atom beyond its usual error, and divalent YbCl₂ by 0.4, in our tests against measurement. It also puts Yb's filled 4f levels too high, which narrows the gap of a compound of divalent Yb or closes it.", "Beside the open 4f shell of trivalent Ce, Eu or Yb, the gap in r²SCAN usually opens at the 4f levels, and was 4 to 8 times too narrow in our tests on five oxides.", "r²SCAN can choose the wrong magnetic order, or give one to a crystal that really has none."], "caution": "Some of these results are doubtful; see the notes after them.", "structure": {"cell": {"a": 6.024, "c": 9.819}, "sites": [["Ba", "2b", "1/3", "2/3", 0], ["Yb", "2b", "1/3", "2/3", 0.3736], ["Si", "2a", 0, 0, 0.4508], ["Si", "6c", 0.1741, 0.8259, 0.6837], ["N", "2a", 0, 0, 0.2596], ["N", "6c", 0.1536, 0.8464, 0.5104], ["N", "6c", 0.4885, 0.5115, 0.7372]], "relaxed_in": "r²SCAN", "starting_structure": "a calculated one from the Materials Project"}, "values": {"sites": {"Ba": {"Vzz_1e21_V_per_m2": -0.23, "asymmetry": 0.84, "isotope": "137Ba", "quadrupole_coupling_size_MHz": 1.32, "highest_NQR_line_MHz": 0.735}, "Yb": {"Vzz_1e21_V_per_m2": null}, "Si1": {"Vzz_1e21_V_per_m2": 4.1, "asymmetry": 0.02}, "Si2": {"Vzz_1e21_V_per_m2": 5.71, "asymmetry": 0.26}, "N1": {"Vzz_1e21_V_per_m2": -0.55, "asymmetry": 0.17, "Vzz_axis": "along c (towards a neighbouring Si)", "isotope": "14N", "quadrupole_coupling_size_MHz": 0.272, "highest_NQR_line_MHz": 0.216}, "N2": {"Vzz_1e21_V_per_m2": 2.78, "asymmetry": 0.32, "isotope": "14N", "quadrupole_coupling_size_MHz": 1.37, "highest_NQR_line_MHz": 1.14}, "N3": {"Vzz_1e21_V_per_m2": 3.44, "asymmetry": 0.34, "Vzz_axis": "at right angles to c", "isotope": "14N", "quadrupole_coupling_size_MHz": 1.7, "highest_NQR_line_MHz": 1.42}}}, "ground_state": {"method": "r²SCAN", "program": "dft", "energy_above_hull_meV_per_atom": 0, "magnetic_order": "ferromagnetic", "kind_of_order_is_decided_in_this_method": false}, "notes_on_the_results": {"notes": ["In 10²¹ V/m², Vzz comes out as −3.02 (asymmetry 0.58) at Yb. That isn't given as a value, since the f shell may be partly filled, and this calculation can't be relied on for which of its orbitals are filled.", "By Löwdin's projections, N1's p orbital along the axis of Vzz holds 1.47 electrons, and the two across it 1.47 each on average; N2's p orbital along the axis of Vzz holds 1.41 electrons, and the two across it 1.56 each on average; N3's p orbital along the axis of Vzz holds 1.39 electrons, and the two across it 1.56 each on average. These counts move charge from anions to cations, so they compare only between sites with like neighbours, and to about 0.03 electron. In our tests an imbalance of under 0.2 electron followed the gradient poorly.", "Where the asymmetry is near 1, Vzz's sign and axis say little."]}, "run_times": {"this_property": ["r²SCAN single point with electric field gradients (26 atoms, 120 k-points, spin-polarised): 81 s on 16 vCPUs (AMD EPYC).", "r²SCAN single point (26 atoms, 120 k-points, spin-polarised): 1.7 min on 16 vCPUs (AMD EPYC).", "Together these used 48 vCPU-minutes."]}}